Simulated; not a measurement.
{"formula": "CuAl", "space_group": "C2/m", "property": "surface energy and work function", "of": {"face": "(0 0 1)", "termination": "Al, with Cu at 0.42 Å beneath it as cut"}, "method": {"name": "r²SCAN on a slab", "program": "dft", "known_error": "In our r²SCAN tests, work functions were 0.2 eV too low on average and up to 0.7 (37 faces of 16 crystals), and five elements' mean surface energies within 21% of measurement; compounds' are untested."}, "notes": ["The surface stress is rough: in our test on one face of a metal, it went from 0.8 to 1.9 N/m with the mesh and the thickness.", "The cut breaks 30.8 Cu–Al (2.56 Å), 15.4 Al–Al (2.76 Å) and 7.7 Cu–Cu (2.79 Å) bonds per nm², for the two new faces together.", "The slab is bare and stoichiometric. A learned potential (PET-OMat) chose its cut and starting positions, from which r²SCAN relaxed it. A reconstruction may have been missed, and no other thickness was tried.", "The remaining notes are on the crystal's structure and ground state.", "A crystal with this formula and space group has been made, but this one began from another, predicted structure, and needn't have the same arrangement of atoms."], "values": {"surface_energy_J_per_m2": 1.17, "work_function_eV": 4.38, "tensile_surface_stress_averaged_over_directions_N_per_m": 3.1, "outer_atoms_move_out_from_slab_middle_A": {"Al": 0.05}}, "structure": {"cell": {"a": 9.453, "b": 2.748, "c": 4.421, "beta": 114.21}, "sites": [["Cu", "4i", 0.1305, 0, 0.3019], ["Al", "4i", 0.382, 0, 0.1982]], "relaxed_in": "r²SCAN", "starting_structure": "a calculated one from the Alexandria database", "slab": {"atoms": 16, "thickness_A": 16.1, "surface_cell": {"a": 2.75, "b": 4.92, "gamma": 73.8}}}, "ground_state": {"method": "r²SCAN", "program": "dft", "energy_above_hull_meV_per_atom": 66, "magnetic_order": "none"}, "notes_on_the_results": {"notes": ["Another cut of this face gives 1.26 J/m².", "The remaining notes are on the crystal's structure and ground state.", "The crystal lies 66 meV per atom above another structure of this formula, a measured one (COD 9017528) in space group C2/m too but with its atoms arranged differently."]}, "run_times": {"this_property": ["The learned potential PET-OMat, first guess at the structure, which DFT may not use (4 atoms): 7 s on 4 vCPUs (AMD EPYC).", "The learned potential PET-OMat, screening and relaxations of candidate slabs, 3 runs (at most 112 atoms): from 35 s (1 face) to 1.9 min (12 faces) on 16 vCPUs (AMD EPYC), summing to 3.0 min.", "r²SCAN relaxation in a fixed cell, 5 runs (16 atoms, cell with vacuum): from 12 s (126 k-points, 5 steps) to 23 s (112 k-points, 4 steps) on 16 vCPUs (AMD EPYC), summing to 86 s.", "r²SCAN single point, 8 runs: from 13 s (4 atoms, 3,740 k-points) to 36 s (16 atoms, 220 k-points, cell with vacuum) on 16 vCPUs (AMD EPYC), summing to 2.9 min.", "Together these used 2.0 vCPU-hours.", "These runs were for 5 cuts of its faces together."]}}